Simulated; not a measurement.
{"formula": "NaMo3O4(PO4)3", "space_group": "P-1", "property": "band gap", "method": {"name": "HSE06, without phonons or spin–orbit coupling", "program": "dft", "known_error": "In our one test on a magnet of a 4d or 5d metal HSE06's gap was about 2 eV wider than the measured one, and in 44 magnetic insulators of 3d metals it missed by 0.7 eV on average."}, "notes": ["The least direct gap is taken within one spin.", "An atomic sphere holds only a third to three quarters of a 4d or 5d ion's spin.", "Coordinates of k are in the reciprocal axes of the conventional cell.", "The remaining notes are on the crystal's structure and ground state.", "The gap in r²SCAN+U may be too narrow, but a U on Mo or W can also open a gap in a crystal that is really a metal.", "r²SCAN+U can choose the wrong magnetic order, or give one to a crystal that really has none.", "A U can give moments to a compound with one d electron that really has none, as it does the metal SrVO₃, and VO₂, whose ions really pair."], "caution": "Some of these results are doubtful; see the notes after them.", "structure": {"cell": {"a": 6.421, "b": 7.596, "c": 12.842, "alpha": 79.6, "beta": 78.93, "gamma": 82.52}, "sites": [["Na", "2i", 0.0909, 0.3117, 0.3252], ["Mo", "2i", 0.0863, 0.2536, 0.8375], ["Mo", "2i", 0.2966, 0.7871, 0.4613], ["Mo", "2i", 0.4372, 0.7956, 0.8542], ["P", "2i", 0.0769, 0.1613, 0.1021], ["P", "2i", 0.1892, 0.1484, 0.5795], ["P", "2i", 0.4399, 0.5141, 0.6839], ["O", "2i", 0.0197, 0.248, 0.5138], ["O", "2i", 0.0811, 0.9603, 0.101], ["O", "2i", 0.1029, 0.5773, 0.1806], ["O", "2i", 0.1226, 0.2656, 0.9885], ["O", "2i", 0.1372, 0.7648, 0.835], ["O", "2i", 0.1209, 0.1739, 0.6964], ["O", "2i", 0.2116, 0.9455, 0.5797], ["O", "2i", 0.2497, 0.1933, 0.1641], ["O", "2i", 0.2789, 0.5912, 0.6105], ["O", "2i", 0.2935, 0.9669, 0.3645], ["O", "2i", 0.3418, 0.3891, 0.7837], ["O", "2i", 0.3584, 0.5821, 0.3756], ["O", "2i", 0.3602, 0.0206, 0.8576], ["O", "2i", 0.3957, 0.231, 0.5264], ["O", "2i", 0.4037, 0.6901, 0.9809], ["O", "2i", 0.4791, 0.332, 0.2726]], "relaxed_in": "r²SCAN+U (U = 2.7 eV on Mo)", "starting_structure": "a measured one from the Crystallography Open Database"}, "values": {"band_gap_eV": 2.09, "gap_type": "between opposite spins", "valence_top_at": "zone-boundary point k = (0, 0.5, 0)", "conduction_bottom_at": "zone-boundary point k = (0.5, 0, 0.5)", "least_direct_gap_eV": 2.18, "least_direct_gap_at": "zone-boundary point k = (0.5, 0, 0)", "sizes_of_the_largest_moments_within_atomic_spheres_μB": {"Mo": 0.42}}, "ground_state": {"method": "r²SCAN+U", "program": "dft", "energy_above_hull_meV_per_atom": 3, "band_gap_eV": 1.75, "magnetic_order": "ferrimagnetic"}, "notes_on_the_results": {"notes": ["The valence top is in the spin of the negative moments, and the conduction bottom in the other.", "HSE06 can hold up moments and open a false gap in a compound of a 4d or 5d metal that is really a metal, as many ruthenates and molybdates are.", "The remaining notes are on the crystal's structure and ground state.", "Its opposed Mo moments are equal, as in an antiferromagnet, and it counts as ferrimagnetic only because no symmetry relates their sites."]}, "run_times": {"this_property": ["HSE06 single point with band energies, 2 runs (46 atoms, 18 k-points, bands at 8 k-points, spin-polarised): 1.8 to 1.9 min each on 32 vCPUs (AMD EPYC).", "PBEsol+U single point, 2 runs (46 atoms, 4 k-points, spin-polarised): 16 to 22 s each on 4 vCPUs (AMD EPYC).", "PBEsol+U search for the lowest filling of the orbitals (46 atoms, 4 k-points, spin-polarised, light settings): 1.7 min on 4 vCPUs (AMD EPYC).", "Together these used 2.1 vCPU-hours."]}}